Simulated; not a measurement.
{"formula": "CaAg5F8", "space_group": "I-4", "property": "magnetic ground state among collinear orders", "method": {"name": "r²SCAN", "program": "dft", "known_error": "On insulators without a U in our tests, it told rightly whether a magnet has a net moment or is an antiferromagnet in 124 of 135, missed measured ordered moments by 0.4 μB on average, and gave an order to 9 of 22 that really have none. Its competing phases and elements may have used any of our builds. Put on one zero, their energies agreed within 0.13 meV per atom in nine of ten, but about one magnetic run in fifty ended in another state."}, "notes": ["The moments are spins alone, and a site's is that within a sphere whose radius is about 0.4 of its atom's shortest bond.", "A label such as Ag1 counts that element's sites, in the structure's order."], "caution": "Some of these results are doubtful; see the notes after them.", "structure": {"cell": {"a": 6.947, "c": 7.835}, "sites": [["Ag", "2a", 0, 0, 0], ["Ag", "8g", 0.0818, 0.2582, 0.6423], ["Ca", "2c", 0, 0.5, 0.25], ["F", "8g", 0.0436, 0.3045, 0.9871], ["F", "8g", 0.0668, 0.1935, 0.3204]], "relaxed_in": "r²SCAN", "starting_structure": "a calculated one from the Alexandria database"}, "values": {"magnetic_order": "ferromagnetic", "kind_of_order_is_decided_in_this_method": false, "net_moment_μB_per_formula_unit": 1.0, "magnetisation_T": 0.062, "site_moments_μB": {"Ag1": 0.49, "Ag2": 0.03, "F1": 0.09}, "list_of_orders": [{"order": "parallel spins", "energy_meV_per_magnetic_atom": 0}, {"order": "spins opposed in all of the Ag1–Ag1 pairs at 6.28 Å and none at 6.95 Å", "energy_meV_per_magnetic_atom": 0.3}, {"order": "spins opposed in half of the Ag1–Ag1 pairs at 6.28 Å and half at 6.95 Å", "energy_meV_per_magnetic_atom": 1.0}, {"order": "spins opposed in half of the Ag1–Ag1 pairs at 6.28 Å and all at 6.95 Å", "energy_meV_per_magnetic_atom": 3.0}]}, "ground_state": {"method": "r²SCAN", "program": "dft", "energy_above_hull_meV_per_atom": 20}, "notes_on_the_results": {"notes": ["By their coarse meshes of k-points, the list's energies can be several meV off.", "The magnetic order is undecided, since the lowest states are too close to rank with confidence. One of them has opposed spins and no net moment, and the values are for another.", "This is the lowest state found from five collinear starts. The list's distances and energies, per magnetic atom, are from rougher runs with fewer k-points, on the structure relaxed from parallel spins. With the full k-points, and relaxed only where that promised a gain, the best other state lies 0.3 meV per magnetic atom higher. In the rougher runs, an opposed order at +1.0 meV per magnetic atom has a gap in r²SCAN that is 0.06 eV wider than parallel spins'. The list leaves out the state without moments, which lies at +209. The atoms that count as magnetic here are 1/5 of the Ag.", "Without a U, the gap in r²SCAN of a compound with moments on an open d shell can be several times too narrow."]}}